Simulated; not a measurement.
{"formula": "Co2Ti3V(PO4)6", "space_group": "P1", "property": "electric field gradients and quadrupole couplings", "method": {"name": "r²SCAN+U (U = 2.3 eV on Co, 1.4 eV on Ti and 1 eV on V)", "program": "dft", "known_error": "In our tests on 74 crystals, none a known magnet or with a U, 83 quadrupole couplings lay typically 10% from the measured ones, but small ones can be far off, and in four salts with nearly degenerate d orbitals Fe's Mössbauer splittings were mostly 1.6 to 3 times too large."}, "notes": ["The gradients are for atoms at rest. Vzz is the tensor's principal value of largest size. A coupling is the size of eQVzz/h, for the isotope's tabulated quadrupole moment Q (Stone, IAEA, INDC(NDS)-0833, 2021). A site's number counts its element's sites in the structure's order.", "The gradients are those of the magnetic state, whose order, uneven filling of the orbitals or slight distortion can give a site a gradient or an asymmetry that the structure's symmetry forbids. Where it makes a site's atoms differ, the largest is given. An NQR line leaves out the hyperfine field of that order, which would split it.", "The remaining notes are on the crystal's structure and ground state.", "In our tests on oxides, the gap in r²SCAN with a U missed measured ones by 0.5 eV on average, and was about as often too wide as too narrow.", "r²SCAN+U can choose the wrong magnetic order, or give one to a crystal that really has none.", "With a U, an order of the d orbitals can distort a crystal far more than it really does."], "caution": "Some of these results are doubtful; see the notes after them.", "structure": {"cell": {"a": 8.436, "b": 8.448, "c": 8.477, "alpha": 60.92, "beta": 61.1, "gamma": 61.12}, "sites": [["Co", "1a", 0, 0, 0], ["Co", "1a", 0.4959, 0.4966, 0.4921], ["Ti", "1a", 0.1346, 0.1345, 0.1337], ["Ti", "1a", 0.3496, 0.3505, 0.3478], ["Ti", "1a", 0.8521, 0.853, 0.8514], ["V", "1a", 0.6376, 0.634, 0.6343], ["P", "1a", 0.0391, 0.4568, 0.7364], ["P", "1a", 0.2419, 0.9492, 0.5379], ["P", "1a", 0.4556, 0.7385, 0.0371], ["P", "1a", 0.5393, 0.2421, 0.9489], ["P", "1a", 0.7373, 0.0386, 0.4554], ["P", "1a", 0.9488, 0.5383, 0.2396], ["O", "1a", 0.0552, 0.2617, 0.8965], ["O", "1a", 0.0833, 0.938, 0.7346], ["O", "1a", 0.1126, 0.4906, 0.3064], ["O", "1a", 0.1707, 0.9939, 0.3835], ["O", "1a", 0.236, 0.4447, 0.5761], ["O", "1a", 0.2601, 0.8984, 0.0561], ["O", "1a", 0.3084, 0.1129, 0.4909], ["O", "1a", 0.3847, 0.1716, 0.9913], ["O", "1a", 0.4027, 0.7545, 0.5514], ["O", "1a", 0.4421, 0.5775, 0.2344], ["O", "1a", 0.492, 0.3071, 0.1127], ["O", "1a", 0.4973, 0.6717, 0.883], ["O", "1a", 0.5533, 0.4037, 0.7547], ["O", "1a", 0.5777, 0.2364, 0.4414], ["O", "1a", 0.6172, 0.8048, 0.9958], ["O", "1a", 0.6697, 0.8836, 0.4957], ["O", "1a", 0.7368, 0.0838, 0.9369], ["O", "1a", 0.7545, 0.5505, 0.3996], ["O", "1a", 0.8033, 0.9954, 0.617], ["O", "1a", 0.8854, 0.4982, 0.6661], ["O", "1a", 0.8976, 0.0558, 0.261], ["O", "1a", 0.9384, 0.7362, 0.0815], ["O", "1a", 0.9935, 0.3848, 0.1673], ["O", "1a", 0.995, 0.6185, 0.8026]], "relaxed_in": "r²SCAN+U (U = 2.3 eV on Co, 1.4 eV on Ti and 1 eV on V)", "starting_structure": "a calculated one from the Materials Project"}, "values": {"sites": {"Co1": {"Vzz_1e21_V_per_m2": 6.95, "asymmetry": 0.02, "isotope": "59Co", "quadrupole_coupling_size_MHz": 70.6, "highest_NQR_line_MHz": 15.1}, "Co2": {"Vzz_1e21_V_per_m2": -7.6, "asymmetry": 0.9, "isotope": "59Co", "quadrupole_coupling_size_MHz": 77.2, "highest_NQR_line_MHz": 15.1}, "Ti1": {"Vzz_1e21_V_per_m2": -5.77, "asymmetry": 0.03, "isotope": "49Ti", "quadrupole_coupling_size_MHz": 34.5, "highest_NQR_line_MHz": 7.39}, "Ti2": {"Vzz_1e21_V_per_m2": 0.58, "asymmetry": 0.83, "isotope": "49Ti", "quadrupole_coupling_size_MHz": 3.44, "highest_NQR_line_MHz": 0.682}, "Ti3": {"Vzz_1e21_V_per_m2": -0.42, "asymmetry": 0.68, "isotope": "49Ti", "quadrupole_coupling_size_MHz": 2.5, "highest_NQR_line_MHz": 0.508}, "V": {"Vzz_1e21_V_per_m2": -6.98, "asymmetry": 0.97, "isotope": "51V", "quadrupole_coupling_size_MHz": 8.78, "highest_NQR_line_MHz": 1.69}, "P1": {"Vzz_1e21_V_per_m2": -1.54, "asymmetry": 0.95}, "P2": {"Vzz_1e21_V_per_m2": 1.69, "asymmetry": 0.69}, "P3": {"Vzz_1e21_V_per_m2": -2.09, "asymmetry": 0.71}, "P4": {"Vzz_1e21_V_per_m2": 1.65, "asymmetry": 0.8}, "P5": {"Vzz_1e21_V_per_m2": -1.71, "asymmetry": 0.91}, "P6": {"Vzz_1e21_V_per_m2": 1.78, "asymmetry": 0.63}, "O1": {"Vzz_1e21_V_per_m2": 9.91, "asymmetry": 0.48, "isotope": "17O", "quadrupole_coupling_size_MHz": 6.13, "highest_NQR_line_MHz": 1.77}, "O2": {"Vzz_1e21_V_per_m2": 9.52, "asymmetry": 0.63, "isotope": "17O", "quadrupole_coupling_size_MHz": 5.89, "highest_NQR_line_MHz": 1.66}, "O3": {"Vzz_1e21_V_per_m2": 9.89, "asymmetry": 0.07, "isotope": "17O", "quadrupole_coupling_size_MHz": 6.12, "highest_NQR_line_MHz": 1.84}, "O4": {"Vzz_1e21_V_per_m2": 9.48, "asymmetry": 0.0, "isotope": "17O", "quadrupole_coupling_size_MHz": 5.87, "highest_NQR_line_MHz": 1.76}, "O5": {"Vzz_1e21_V_per_m2": 9.41, "asymmetry": 0.69, "isotope": "17O", "quadrupole_coupling_size_MHz": 5.83, "highest_NQR_line_MHz": 1.62}, "O6": {"Vzz_1e21_V_per_m2": 9.86, "asymmetry": 0.5, "isotope": "17O", "quadrupole_coupling_size_MHz": 6.1, "highest_NQR_line_MHz": 1.75}, "O7": {"Vzz_1e21_V_per_m2": 9.88, "asymmetry": 0.08, "isotope": "17O", "quadrupole_coupling_size_MHz": 6.12, "highest_NQR_line_MHz": 1.83}, "O8": {"Vzz_1e21_V_per_m2": 9.42, "asymmetry": 0.01, "isotope": "17O", "quadrupole_coupling_size_MHz": 5.83, "highest_NQR_line_MHz": 1.75}, "O9": {"Vzz_1e21_V_per_m2": 9.84, "asymmetry": 0.56, "isotope": "17O", "quadrupole_coupling_size_MHz": 6.09, "highest_NQR_line_MHz": 1.73}, "O10": {"Vzz_1e21_V_per_m2": 9.47, "asymmetry": 0.71, "isotope": "17O", "quadrupole_coupling_size_MHz": 5.86, "highest_NQR_line_MHz": 1.63}, "O11": {"Vzz_1e21_V_per_m2": 9.92, "asymmetry": 0.08, "isotope": "17O", "quadrupole_coupling_size_MHz": 6.14, "highest_NQR_line_MHz": 1.84}, "O12": {"Vzz_1e21_V_per_m2": 9.8, "asymmetry": 0.18, "isotope": "17O", "quadrupole_coupling_size_MHz": 6.06, "highest_NQR_line_MHz": 1.81}, "O13": {"Vzz_1e21_V_per_m2": 9.78, "asymmetry": 0.53, "isotope": "17O", "quadrupole_coupling_size_MHz": 6.06, "highest_NQR_line_MHz": 1.73}, "O14": {"Vzz_1e21_V_per_m2": 9.43, "asymmetry": 0.69, "isotope": "17O", "quadrupole_coupling_size_MHz": 5.84, "highest_NQR_line_MHz": 1.63}, "O15": {"Vzz_1e21_V_per_m2": 9.75, "asymmetry": 0.05, "isotope": "17O", "quadrupole_coupling_size_MHz": 6.03, "highest_NQR_line_MHz": 1.81}, "O16": {"Vzz_1e21_V_per_m2": 9.75, "asymmetry": 0.11, "isotope": "17O", "quadrupole_coupling_size_MHz": 6.03, "highest_NQR_line_MHz": 1.81}, "O17": {"Vzz_1e21_V_per_m2": 9.53, "asymmetry": 0.65, "isotope": "17O", "quadrupole_coupling_size_MHz": 5.9, "highest_NQR_line_MHz": 1.65}, "O18": {"Vzz_1e21_V_per_m2": 9.98, "asymmetry": 0.57, "isotope": "17O", "quadrupole_coupling_size_MHz": 6.18, "highest_NQR_line_MHz": 1.75}, "O19": {"Vzz_1e21_V_per_m2": 9.81, "asymmetry": 0.05, "isotope": "17O", "quadrupole_coupling_size_MHz": 6.07, "highest_NQR_line_MHz": 1.82}, "O20": {"Vzz_1e21_V_per_m2": 9.58, "asymmetry": 0.09, "isotope": "17O", "quadrupole_coupling_size_MHz": 5.93, "highest_NQR_line_MHz": 1.78}, "O21": {"Vzz_1e21_V_per_m2": 9.9, "asymmetry": 0.47, "isotope": "17O", "quadrupole_coupling_size_MHz": 6.13, "highest_NQR_line_MHz": 1.77}, "O22": {"Vzz_1e21_V_per_m2": 9.52, "asymmetry": 0.66, "isotope": "17O", "quadrupole_coupling_size_MHz": 5.89, "highest_NQR_line_MHz": 1.65}, "O23": {"Vzz_1e21_V_per_m2": 9.41, "asymmetry": 0.01, "isotope": "17O", "quadrupole_coupling_size_MHz": 5.83, "highest_NQR_line_MHz": 1.75}, "O24": {"Vzz_1e21_V_per_m2": 9.85, "asymmetry": 0.06, "isotope": "17O", "quadrupole_coupling_size_MHz": 6.09, "highest_NQR_line_MHz": 1.83}}}, "ground_state": {"method": "r²SCAN+U", "program": "dft", "energy_above_hull_meV_per_atom": 16, "magnetic_order": "ferrimagnetic", "kind_of_order_is_decided_in_this_method": false}, "notes_on_the_results": {"notes": ["By Löwdin's projections, V's d orbitals hold 3.17 electrons, and dxy + dx²−y² − (dxz + dyz)/2 − dz² is −0.52, with z along the axis of Vzz. These counts move charge from anions to cations, so they compare only between sites with like neighbours, and to about 0.03 electron. A positive imbalance makes Vzz more positive, but uneven p orbitals, which aren't counted, often outweigh it.", "Where the asymmetry is near 1, Vzz's sign and axis say little.", "The remaining notes are on the crystal's structure and ground state.", "The crystal's structure is within 0.1 Å of space group R3.", "The crystal's relaxation began in space group R3 with 36 atoms in the primitive cell, and didn't keep that symmetry.", "The lowest calculated mixture of competing phases rests on the fitted energy of Co, with which that metal's compounds are usually off by 0.1 eV for each of its atoms, and seldom by over 0.3. Alloys and other metal-rich compounds of Co are left out in r²SCAN+U, and one of them might lower the mixture.", "The magnetic order is undecided, since the lowest states are too close to rank with confidence.", "The electrons with a U may settle in several states, and this is the lowest that a search found in this cell."]}, "run_times": {"this_property": ["r²SCAN+U single point with electric field gradients (36 atoms, 108 k-points, spin-polarised): 3.4 min on 16 vCPUs (AMD EPYC).", "r²SCAN+U single point (36 atoms, 108 k-points, spin-polarised): 3.9 min on 16 vCPUs (AMD EPYC).", "Together these used 1.9 vCPU-hours."]}}